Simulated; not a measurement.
{"formula": "ZrPd", "space_group": "Cmcm", "property": "relaxed structure and ground state", "method": {"name": "B3LYP", "program": "dft", "in_general": "The crystal is relaxed with density functional theory in a plane-wave PAW code, using B3LYP, a hybrid functional that was fitted to molecules, with a fifth of exact exchange, with spin. DFT starts from a learned potential's guess (PET-MAD or PET-OMat) where that lies near the starting structure, and from the starting structure too where the guess goes far. A few collinear magnetic orders are tried wherever a moment survives, and the relaxation keeps the starting symmetry unless such an order lowers it. All this is at 0 K, for perfectly ordered crystals, without zero-point energy, spin–orbit coupling, a Hubbard U or long-range dispersion forces. Here r²SCAN relaxes each crystal first and searches its magnetic orders. B3LYP then relaxes it again on a coarser k-mesh, and its energy is corrected to the usual mesh by the change that r²SCAN shows between the two. In HSE06, where we tested it, that leaves an error of about 2 meV per atom in an insulator, and up to 20 in a metal. Where both functionals give a crystal no moments and a gap of over 0.15 eV, and r²SCAN shows that the coarser mesh displaces its structure, that is corrected in the same way."}, "notes": ["B3LYP began from r²SCAN's result, and ran on a coarser k-mesh. Its energy is corrected to the usual mesh by the change that r²SCAN shows between the two, which in a metal leaves it uncertain by 5 to 20 meV per atom."], "values": {"volume_Å3_per_atom": 19.61, "density_g_per_cm3": 8.37, "formation_energy_eV_per_atom": -0.794, "band_gap_eV": 0.0, "magnetic_order": "none"}, "structure": {"cell": {"a": 3.393, "b": 10.57, "c": 4.374}, "sites": [["Zr", "4c", 0, 0.1398, 0.25], ["Pd", "4c", 0, 0.4095, 0.25]], "relaxed_in": "B3LYP", "starting_structure": "a calculated one from the Materials Project", "before_relaxation": {"space_group": "Cmcm", "cell": {"a": 3.377, "b": 10.417, "c": 4.333}, "sites": [["Zr", "4c", 0, 0.1408, 0.25], ["Pd", "4c", 0, 0.4108, 0.25]]}}, "notes_on_the_results": {"notes": ["Relaxed ZrPd: space group Cmcm, 4 atoms in the primitive cell, 19.61 Å³ per atom, 8.37 g/cm³", "Neighbours: Zr has 7 Pd (4 at 2.82, 1 at 2.85 and 2 at 2.97 Å) and 8 Zr (2 at 3.39, 4 at 3.62 and 2 at 3.68 Å). Pd has 7 Zr (4 at 2.82, 1 at 2.85 and 2 at 2.97 Å) and 2 Pd at 2.91 Å.", "Formation energy: −0.794 eV per atom, from hcp Zr (space group P6_3/mmc) and fcc Pd (space group Fm-3m, ferromagnetic in the lowest state that our search found in B3LYP, unlike the real metal).", "Magnetism: no moments. No lower state with moments came from a search in r²SCAN, or from a start with high spins in B3LYP.", "r²SCAN had relaxed the crystal to 19.02 Å³ per atom.", "Band gap (B3LYP): none, so it is a metal."]}, "run_times": {"this_calculation": ["r²SCAN single point, 9 runs (4 atoms): from 5 s (432 k-points, light settings) to 18 s (3,000 k-points) on 4 vCPUs, summing to 86 s.", "r²SCAN single point, 2 runs (8 atoms, spin-polarised, light settings): 9 s (240 k-points) and 14 s (216 k-points) on 16 vCPUs (Intel Xeon).", "r²SCAN single point, 2 runs (8 atoms, spin-polarised, light settings): 3 s (216 k-points) and 3 s (240 k-points) on one H100 GPU.", "r²SCAN relaxation (4 atoms, 480 k-points, 6 steps): 3 s on one H100 GPU.", "r²SCAN relaxation (4 atoms, 3,000 k-points, 4 steps): 13 s on 16 vCPUs (Intel Xeon).", "B3LYP single point, 3 runs (4 atoms, 324 k-points): from 86 s to 3.3 min (spin-polarised) on 16 vCPUs, summing to 7.5 min.", "B3LYP relaxation (4 atoms, 324 k-points, 6 steps): 3.2 min on 16 vCPUs (AMD EPYC).", "Together these used 3.1 vCPU-hours and 9 s of an H100."]}}